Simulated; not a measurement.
{"formula": "Ti2AuIn", "space_group": "Pmmm", "property": "altermagnetism and spin splitting", "method": {"name": "r²SCAN", "program": "dft", "known_error": "Its classing of a given order agreed with a second analysis for all 137 antiferromagnets in our tests, so it is as sure as the calculated order and structure."}, "notes": ["The values leave out spin–orbit coupling.", "The remaining notes are on the crystal's structure and ground state.", "r²SCAN can give a metal moments that are too large, or that the real one lacks, and can choose the wrong order."], "caution": "The crystal's structure or ground state is in some doubt; see the notes after the results.", "structure": {"cell": {"a": 2.994, "b": 4.108, "c": 5.849}, "sites": [["Ti", "2q", 0, 0, 0.2342], ["Au", "1f", 0.5, 0.5, 0], ["In", "1h", 0.5, 0.5, 0.5]], "relaxed_in": "r²SCAN", "starting_structure": "a calculated one from the Alexandria database"}, "values": {"is_altermagnet": false, "largest_spin_moment_within_a_sphere_μB": 0.85}, "ground_state": {"method": "r²SCAN", "program": "dft", "energy_above_hull_meV_per_atom": 26, "magnetic_order": "antiferromagnetic"}, "notes_on_the_results": {"notes": ["In the calculated order, spins are parallel out to 2.99 Å, and opposed in all of the Ti–Ti pairs at 3.11 Å and in none at 4.06 Å. The real crystal's pattern can be another.", "It isn't an altermagnet, since a translation takes one spin's atoms to the other's, which makes the two spins' bands the same at every k-point. None of the orders that were searched is one.", "The remaining notes are on the crystal's structure and ground state.", "The crystal lies 26 meV per atom above another structure of this formula, one from our own calculations in space group I4/mmm."]}}